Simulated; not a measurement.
{"formula": "Mn4P6ON12", "space_group": "I-43m", "property": "magnetic ordering temperature, exchange couplings and magnons", "method": {"name": "r²SCAN fit to collinear orders' energies, with a classical Monte Carlo", "program": "The DFT code and UppASD 6.0.2", "known_error": "On insulators in our tests, it came within a quarter of the measured ordering temperature for 8 of 17, and was mostly too high."}, "notes": ["These values belong to the calculated collinear order, which may well not be the real one, and another order would have others.", "The couplings are from the energies of collinear orders, with the relaxed crystal held. 11 runs were made, in cells of up to 46 atoms. The k-meshes have 18 to 32 points. The order's distortion, which is averaged out of the structure, is left out of these runs too. It lowers the calculated order, so the model can understate that order's stability and its ordering temperature.", "The model leaves out anisotropy, which can hold a collinear order against a small gain.", "The Curie–Weiss temperature is much rougher than an ordering temperature, and can have the wrong sign where couplings compete.", "A coupling's neighbours are the number of such pairs that an atom of its first site has, on average.", "With the same couplings, quantum spins S would have mean-field and Curie–Weiss temperatures (S + 1)/S times as large as these classical ones.", "For Cr, Mn, Fe and Ni, r²SCAN's couplings are about 1.2 to 2.2 times too strong (judging by Alaei et al., arXiv:2504.15764). Classical spins order too low, which partly hides that in the temperature.", "The remaining notes are on the crystal's structure and ground state.", "r²SCAN can choose the wrong magnetic order, or give one to a crystal that really has none."], "caution": "Some of these results are doubtful; see the notes after them.", "values": {"neel_temperature_K": null, "mean_field_temperature_K": null, "curie_weiss_temperature_K": -334, "model_keeps_the_order": false, "magnon_bandwidth_meV": null, "mean_spins_with_what_they_induce_μB": {"Mn": 5.0}, "chief_couplings": [{"pair": "Mn–Mn", "distance_Å": 3.39, "neighbours": 3, "spins": "67% opposed", "J_meV": -23.7}, {"pair": "Mn–Mn", "distance_Å": 4.71, "neighbours": 6, "spins": "67% opposed", "J_meV": -1.9}, {"pair": "Mn–Mn", "distance_Å": 6.23, "neighbours": 6, "spins": "67% opposed", "J_meV": -0.42}, {"pair": "Mn–Mn", "distance_Å": 7.05, "neighbours": 6, "spins": "parallel", "J_meV": -0.28}]}, "structure": {"cell": {"a": 8.143}, "sites": [["Mn", "8c", 0.1473, 0.1473, 0.1473], ["P", "12d", 0.25, 0.5, 0], ["O", "2a", 0, 0, 0], ["N", "24g", 0.1398, 0.1398, 0.4082]], "relaxed_in": "r²SCAN", "starting_structure": "a guess, made by putting other elements into another crystal's structure, and relaxing or resizing it with learned potentials"}, "ground_state": {"method": "r²SCAN", "program": "dft", "energy_above_hull_meV_per_atom": 0, "magnetic_order": "antiferromagnetic"}, "notes_on_the_results": {"notes": ["They are fitted to E = −Σ J e·e over pairs of unit vectors, so a positive J favours parallel spins. There are 5 couplings, out to 7.1 Å, which take in those of longer bonds. Of the couplings, 1 is too small to tell from none, and taken as none. The fit misses the energies by 0.04 meV per spin, where those energies span 56 meV per spin.", "All of one atom's couplings add up to: Mn +26.5 meV. In such a sum each counts as positive where it favours this order. In the model, parallel spins lie 56 meV per spin above this order, with the structure held.", "Cooled in UppASD, the model ends in a spiral or canted state, 0.28 meV per spin below this order. That gain is 2.0% of the cooled state's energy. In that state the Mn–Mn pairs at 3.39 Å that are opposed in this order have a mean cosine of 0.00, and the Mn–Mn pairs at 3.39 Å that are parallel in this order have a mean cosine of −1.00.", "In a classical Monte Carlo (UppASD) the cooled state orders at 9.4 K, against 105 K in mean field. Since that state isn't the collinear order that was calculated, neither of its temperatures is given as a value.", "The remaining notes are on the crystal's structure and ground state.", "In its magnetic order, a distortion strains the crystal by up to 0.4% and shifts atoms by up to 0.02 Å, which is averaged out in the structure that is given.", "Without a U, the gap in r²SCAN of a compound with moments on an open d shell can be several times too narrow."]}, "run_times": {"this_property": ["r²SCAN single point, 4 runs (spin-polarised): from 17 s (23 atoms, 32 k-points) to 30 s (46 atoms, 3×3×3 k-mesh) on 4 vCPUs (AMD EPYC), summing to 1.7 min.", "r²SCAN single point, 7 runs (46 atoms, spin-polarised): from 16 s (3×3×3 k-mesh) to 36 s (18 k-points) on 16 vCPUs (AMD EPYC), summing to 2.9 min.", "UppASD, classical Heisenberg Monte Carlo temperature scan with the model's ground state (4 spins and 42 couplings per cell, supercells of some thousands of spins): 24 s on 16 vCPUs (Intel Xeon).", "Together these used 60 vCPU-minutes."]}}